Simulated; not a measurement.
{"material": "amorphous Si₇₇B₂₃ oxide", "nominal_atomic_percent": {"B": 7.97, "O": 65.34, "Si": 26.69}, "how_its_cells_were_made": "The learned potential PET-MAD-S 1.6 cooled 6 melts of about 100 atoms (starting temperature 4500 K) at 120 K/ps, with its pressure corrected to DFT's, to 45% of their starting temperature, and then to 300 K in a few ps. VASP, in r²SCAN+rVV10 without spin, then relaxed each glass's atoms and volume at 0 K. Springs kept the hot anions from pairing. So fast a quench leaves more disorder than a real glass has, and the composition may really crystallise or unmix.", "caution": "Some of these results are doubtful; see the notes after them.", "cell": "Number 4 of 6. One cell's values scatter about the glass's.", "atoms_in_the_cell": {"B": 8, "O": 66, "Si": 27}, "structure": {"method": "A learned potential's quench, last relaxed in r²SCAN+rVV10 by our DFT code.", "cubic_cell_side_angstrom": 11.223, "positions_angstrom": {"B": [[0.69, 0.2, 4.16], [2.31, 11.2, 10.93], [3.49, 2.87, 5.42], [9.99, 2.51, 10.91], [4.15, 5.92, 3.34], [0.81, 6.76, 6.52], [10.38, 0.44, 9.48], [4.51, 4.43, 10.24]], "O": [[0.58, 6.32, 5.25], [7.34, 1.44, 9.04], [4.32, 1.88, 4.99], [0.65, 10.27, 3.76], [1.53, 10.56, 7.09], [0.12, 0.92, 8.62], [9.95, 6.01, 3.39], [5.54, 10.68, 9.03], [8.33, 4.0, 2.81], [2.93, 10.47, 0.65], [0.12, 3.94, 4.05], [3.57, 9.27, 7.84], [3.47, 3.4, 6.68], [2.0, 10.68, 9.71], [10.9, 3.41, 10.46], [3.79, 5.63, 2.04], [6.01, 8.77, 7.34], [2.75, 1.45, 8.2], [10.06, 9.56, 6.88], [0.96, 5.79, 10.12], [9.85, 10.4, 9.36], [5.42, 9.71, 0.87], [8.22, 0.17, 6.95], [7.88, 8.91, 5.65], [5.43, 3.94, 11.14], [1.95, 1.27, 11.21], [8.6, 2.92, 7.23], [6.58, 0.58, 4.41], [2.97, 9.29, 5.25], [3.72, 9.4, 2.8], [2.58, 3.36, 4.52], [7.1, 4.32, 5.52], [8.63, 8.1, 8.47], [8.64, 1.44, 2.85], [4.18, 3.65, 9.16], [6.23, 6.71, 5.86], [7.5, 10.35, 2.41], [3.67, 7.04, 3.97], [8.4, 6.09, 1.2], [5.31, 1.34, 10.76], [1.64, 3.72, 8.71], [1.56, 7.85, 6.81], [4.97, 10.99, 6.43], [3.52, 7.88, 0.62], [7.73, 8.5, 0.55], [9.07, 10.86, 4.57], [0.76, 1.44, 4.59], [9.91, 1.21, 10.49], [2.11, 3.81, 0.14], [5.83, 6.73, 0.99], [9.07, 2.9, 0.61], [7.34, 6.23, 3.62], [3.93, 2.39, 1.45], [7.96, 5.51, 7.71], [9.64, 4.88, 5.79], [6.6, 2.39, 1.61], [5.02, 5.1, 4.03], [7.36, 10.97, 11.02], [7.24, 6.51, 10.05], [5.48, 8.85, 4.64], [9.75, 6.02, 9.52], [0.26, 6.06, 7.56], [11.17, 8.18, 9.05], [1.42, 2.45, 2.29], [4.01, 5.67, 10.51], [6.3, 1.94, 6.68]], "Si": [[1.23, 2.83, 3.84], [11.21, 6.55, 9.09], [2.37, 9.22, 6.73], [10.69, 5.29, 4.64], [3.89, 9.34, 1.21], [8.83, 10.18, 6.02], [8.17, 2.67, 1.92], [7.3, 6.96, 0.38], [7.02, 9.89, 0.94], [6.41, 8.3, 5.85], [4.26, 6.44, 0.71], [1.07, 4.17, 10.17], [9.94, 9.07, 8.44], [3.02, 3.07, 8.19], [7.66, 1.61, 7.47], [2.37, 2.46, 1.0], [5.01, 9.97, 7.69], [3.94, 8.62, 4.17], [8.33, 4.4, 6.59], [1.61, 0.32, 8.38], [5.55, 1.02, 5.59], [7.92, 0.18, 3.56], [6.4, 5.56, 4.75], [6.4, 0.48, 9.94], [8.53, 5.6, 2.72], [8.36, 6.54, 8.89], [5.33, 2.51, 0.65]]}}, "density": {"method": "The volume that VASP's r²SCAN+rVV10 gave after the learned potential's quench.", "known_error": "It was 4% from the measured density (root mean square) in 45 oxide glasses and dense films.", "g_per_cm3": 2.23}, "thermal_conductivity": {"method": "Calculated by the harmonic theory of Allen and Feldman, in r²SCAN+rVV10 without spin, by our plane-wave PAW DFT code. That relaxed the cell's atoms again at its volume, to 0.003 eV/Å, and found its force constants by perturbation theory, at 500 eV and Γ. They were interpolated to 4×4×4 wavevectors, with the long-ranged forces of the Born charges. A mode's diffusivity sums its couplings to the others by the heat flux, and we gave that sum's delta function a Gaussian's standard deviation of 1.6 meV, which is four spacings of the lower half of the modes. The modes have Bose–Einstein statistics, and the structure is frozen at every temperature. Anharmonicity, the long free paths of sound waves, any electrons' heat and a film's interfaces are left out.", "known_error": "It usually reads low, and it failed its check on films. For about 55 bulk oxide glasses at room temperature, it gave a median 0.8 of the measured value, and 0.65 to 1.1 for eight in ten. About a quarter of those were measured as diffusivities, which we multiplied by our own heat capacities. For 19 oxide and nitride films the median was 0.8 too, but that range was 0.5 to 1.6, and it predicted the changes between one laboratory's films no better than assuming none. In–Zn and In–Ga–Zn oxides read 0.45 to 0.75, and no oxide of Hf or Zr could be checked. Other temperatures are nearly unchecked, and the cold values can be much lower still, as Si₃N₄'s was at 100 K.", "at_300_k_w_per_m_k": 0.872, "along_x_y_and_z_at_300_k_w_per_m_k": [0.683, 0.91, 1.02], "by_temperature_w_per_m_k": {"100 K": 0.429, "150 K": 0.598, "200 K": 0.717, "250 K": 0.805, "300 K": 0.872, "400 K": 0.965, "500 K": 1.03, "600 K": 1.07}}, "dielectric_response": {"method": "Perturbation theory in r²SCAN+rVV10 by our DFT code, on a shifted 2×2×2 mesh, with the ions' part from the harmonic modes at Γ. One soft mode can dominate that part in a cell.", "known_error": "These weren't themselves checked against measurements. In 356 oxide cells both constants were a median 2% above those of a method in VASP, whose static constant erred by about 25% against measured oxides. That one was 1.6 to 1.8 times too high for five of nine films with much La or Zr, and only 0.4 to 0.6 of the four highest measured constants, those of Nb₂O₅, SrTa₂O₆, LaLuO₃ and a bismuth borate.", "electronic_dielectric_constant": 2.19, "static_dielectric_constant": 3.88, "mean_born_charges_e": {"B": 2.19, "O": -1.59, "Si": 3.24}}, "notes_on_the_results": {"caution": ["In this cell, as last relaxed in r²SCAN+rVV10 by our DFT code, boron has only two neighbours within 2 Å at 1 of 8 sites. The learned potential's fast quench often leaves such atoms, which a real glass needn't have. In r²SCAN+rVV10, cells with them typically have a harmonic mode at 1,800 to 2,100 cm⁻¹, which cells without them lack."]}, "run_times": ["r²SCAN+rVV10 relaxation, perturbation theory with a field and Allen–Feldman sums in our DFT code (101 atoms): 403 s on 16 vCPUs (AMD EPYC)."]}